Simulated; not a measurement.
{"material": "monolayer phosphorene on Au(100)", "family": "contacts to monolayer semiconductors", "design": {"channel": "phosphorene", "contact": "Au", "face": "(100)"}, "system": "monolayer phosphorene on Au(100)", "channel": "phosphorene", "contact": "Au", "contact_structure": "fcc", "contact_face": "(100)", "method": "One unstrained sheet on a slab of the contact, relaxed in r²SCAN+rVV10 by our DFT code, with 0.1 eV of Gaussian smearing, from a structure that the learned potential PET-MAD had chosen and relaxed. The free sheet's HSE06 band edges, with spin–orbit shifts from r²SCAN in VASP, are placed by the electrostatic potential at the sheet's innermost atoms. The values are the cells' weighted mean.", "check_against_measurements": {"summary": "Against published spectra of 18 monolayers on clean conductors (such as those of Bruix et al.), hole barriers were 0.20 eV off (root mean square, and 0.64 at worst), and the change from one channel to another 0.13 eV off, while three monolayer transistors' electron barriers (Xing et al. and Liu et al.) were 0.16 to 0.63 eV under the calculated ones. The change from one contact to another is much less sure: in those spectra it was 0.23 eV off, no better than predicting no change (0.20), and in devices, mostly of thicker flakes that were calculated as one sheet, it was 0.34 eV off against 0.42, a gain that rests on one laboratory's series, with only 5 of 14 large calculated changes measured at half their size or more. One more measured contact gave no result, as its relaxation didn't settle. A later comparison, with one spectrum each of MoSSe, WSSe, PtTe₂, phosphorene, arsenene and PbI₂ (such as that of Sakano et al.), was worse: their hole barriers were 0.38 eV off (0.73 for phosphorene), and a change of channel 0.41 eV, against 0.73 for predicting none. Beyond those, only the dichalcogenides of Mo and W, PtSe₂, InSe and GaSe were compared. The other properties, the metallic compounds and most of the other contacts weren't.", "properties": {"electron barrier": {"bar": "missed, with an error of 0.23 eV in a change of contact in spectra, against 0.20 for predicting no change, though it met the bar in devices and, over all the spectra, for a change of channel", "least_change_taken_as_resolved": "0.45 eV"}, "hole barrier": {"bar": "missed, with an error of 0.23 eV in a change of contact in spectra, against 0.20 for predicting no change, though it met the bar in devices and, over all the spectra, for a change of channel", "least_change_taken_as_resolved": "0.45 eV"}}, "failed": {"a barrier's change between two contacts, against spectra": "an error in a change of 0.23 eV, against a bar of 0.40 and 0.20 for predicting no change, though it beat that against devices"}}, "limits": "This is an ideal, clean and static contact to an undoped sheet, unlike a metal that is evaporated straight onto one. The free sheet's edges are moved rigidly, which leaves out the contact's screening of the gap and the mixing of their states. Barriers read from transistors can be far lower. Only pure Fe, Co and Ni have spin, and no charge density wave is looked for, though a contact's free top layer can relax into one. The sheet can shift one thin slab's work function by up to about 0.3 eV.", "caution": "Some of these results are doubtful; see the notes after them.", "definitions": "The electron barrier is the sheet's conduction edge less the Fermi level, and the hole barrier the Fermi level less its valence edge. The spacing is between the two facing planes of atoms. The work of separation parts the two without letting either relax.", "free_sheet": {"structure": "black phosphorus", "lattice_A": [3.287, 4.587], "ionisation_energy_eV": 5.432, "electron_affinity_eV": 3.915}, "values": {"electron_barrier_eV": 0.44, "hole_barrier_eV": 1.077, "work_function_of_slab_underside_eV": 5.176, "vacuum_level_change_on_adding_sheet_eV": -0.576, "rigid_work_of_separation_J_per_m2": 1.077, "spacing_between_outer_planes_A": 2.491}, "cells": [{"contact_thickness": "5 planes", "contact_strains": [0.0234, -0.044], "area_A2": 90.45, "weight": 0.5, "values": {"electron_barrier_eV": 0.426, "hole_barrier_eV": 1.092, "work_function_of_slab_underside_eV": 5.161, "vacuum_level_change_on_adding_sheet_eV": -0.577, "rigid_work_of_separation_J_per_m2": 1.086, "spacing_between_outer_planes_A": 2.486}, "largest_force_eV_per_A": 0.019, "structure_from_learned_potential": {"cell_A": [[-6.573, 0.0, 0.0], [-3.287, -13.76, 0.0], [0.0, 0.0, 27.541]], "symbols": ["P", "P", "P", "P", "P", "P", "P", "P", "P", "P", "P", "P", "P", "P", "P", "P", "P", "P", "P", "P", "P", "P", "P", "P", "Au", "Au", "Au", "Au", "Au", "Au", "Au", "Au", "Au", "Au", "Au", "Au", "Au", "Au", "Au", "Au", "Au", "Au", "Au", "Au", "Au", "Au", "Au", "Au", "Au", "Au", "Au", "Au", "Au", "Au", "Au", "Au", "Au", "Au", "Au", "Au", "Au", "Au", "Au", "Au", "Au", "Au", "Au", "Au", "Au", "Au", "Au", "Au", "Au", "Au", "Au", "Au", "Au", "Au", "Au"], "positions_A": [[-12.344, -13.441, 19.881], [-10.717, -11.982, 19.836], [-10.696, -11.06, 17.766], [-12.332, -9.601, 17.763], [-12.308, -8.705, 19.826], [-10.625, -7.314, 19.845], [-10.625, -6.133, 17.851], [-12.283, -4.717, 18.348], [-9.061, -13.396, 19.901], [-7.387, -11.985, 19.886], [-7.367, -11.166, 17.789], [-8.992, -9.655, 17.734], [-9.004, -8.751, 19.846], [-7.391, -7.282, 19.851], [-7.344, -6.1, 17.902], [-9.011, -4.646, 18.134], [-9.064, -4.217, 20.371], [-7.412, -2.745, 20.497], [-7.413, -2.26, 18.31], [-9.089, -0.883, 17.908], [-5.752, -4.241, 20.541], [-4.134, -2.732, 20.404], [-4.201, -2.279, 18.162], [-5.839, -0.774, 17.936], [-5.314, -2.607, 15.45], [-2.618, -1.125, 15.472], [0.212, -0.097, 15.627], [-6.983, -6.283, 15.513], [-4.203, -5.049, 15.418], [-1.518, -3.699, 15.464], [-8.401, -9.904, 15.318], [-5.665, -8.767, 15.501], [-3.084, -7.51, 15.644], [-7.165, -12.401, 15.641], [-4.425, -11.454, 15.415], [-0.747, -1.876, 13.367], [-4.631, -0.625, 13.367], [-5.229, -13.134, 13.367], [-2.241, -5.629, 13.367], [-6.125, -4.378, 13.367], [-3.436, -3.127, 13.367], [-3.735, -9.382, 13.367], [-7.619, -8.131, 13.367], [-4.93, -6.88, 13.367], [-9.113, -11.883, 13.367], [-6.424, -10.632, 13.367], [-2.689, -1.251, 11.24], [-3.287, -13.76, 11.24], [-7.171, -12.509, 11.24], [-4.183, -5.004, 11.24], [-1.494, -3.753, 11.24], [-5.378, -2.502, 11.24], [-5.677, -8.756, 11.24], [-2.988, -7.505, 11.24], [-6.872, -6.254, 11.24], [-4.482, -11.258, 11.24], [-8.366, -10.007, 11.24], [-4.631, -0.625, 9.107], [-5.229, -13.134, 9.107], [-9.113, -11.883, 9.107], [-6.125, -4.378, 9.107], [-3.436, -3.127, 9.107], [-0.747, -1.876, 9.107], [-7.619, -8.131, 9.107], [-4.93, -6.88, 9.107], [-2.241, -5.629, 9.107], [-6.424, -10.632, 9.107], [-3.735, -9.382, 9.107], [0.0, 0.0, 7.0], [-7.171, -12.509, 7.0], [-4.482, -11.258, 7.0], [-1.494, -3.753, 7.0], [-5.378, -2.502, 7.0], [-2.689, -1.251, 7.0], [-2.988, -7.505, 7.0], [-6.872, -6.254, 7.0], [-4.183, -5.004, 7.0], [-8.366, -10.007, 7.0], [-5.677, -8.756, 7.0]]}, "structure_after_dft": {"cell_A": [[-6.573, 0.0, 0.0], [-3.287, -13.76, 0.0], [0.0, 0.0, 27.541]], "symbols": ["P", "P", "P", "P", "P", "P", "P", "P", "P", "P", "P", "P", "P", "P", "P", "P", "P", "P", "P", "P", "P", "P", "P", "P", "Au", "Au", "Au", "Au", "Au", "Au", "Au", "Au", "Au", "Au", "Au", "Au", "Au", "Au", "Au", "Au", "Au", "Au", "Au", "Au", "Au", "Au", "Au", "Au", "Au", "Au", "Au", "Au", "Au", "Au", "Au", "Au", "Au", "Au", "Au", "Au", "Au", "Au", "Au", "Au", "Au", "Au", "Au", "Au", "Au", "Au", "Au", "Au", "Au", "Au", "Au", "Au", "Au", "Au", "Au"], "positions_A": [[-12.293, -13.455, 19.968], [-10.683, -11.971, 19.923], [-10.655, -11.141, 17.764], [-12.291, -9.648, 17.739], [-12.267, -8.766, 19.838], [-10.587, -7.353, 19.865], [-10.568, -6.246, 17.829], [-12.222, -4.799, 18.183], [-9.026, -13.407, 19.972], [-7.344, -11.986, 19.947], [-7.324, -11.235, 17.793], [-8.947, -9.727, 17.742], [-8.96, -8.808, 19.87], [-7.347, -7.323, 19.882], [-7.299, -6.218, 17.862], [-8.96, -4.738, 18.073], [-9.015, -4.226, 20.313], [-7.352, -2.764, 20.382], [-7.369, -2.2, 18.184], [-9.04, -0.773, 17.889], [-5.702, -4.255, 20.403], [-4.083, -2.748, 20.351], [-4.151, -2.186, 18.101], [-5.788, -0.678, 17.929], [-5.306, -2.56, 15.403], [-2.634, -1.136, 15.406], [0.193, -0.066, 15.534], [-6.993, -6.278, 15.425], [-4.24, -5.027, 15.373], [-1.536, -3.704, 15.427], [-8.423, -9.868, 15.32], [-5.662, -8.791, 15.466], [-3.118, -7.474, 15.559], [-7.178, -12.37, 15.544], [-4.436, -11.406, 15.363], [-0.747, -1.876, 13.339], [-4.631, -0.625, 13.339], [-5.229, -13.134, 13.339], [-2.241, -5.629, 13.339], [-6.125, -4.378, 13.339], [-3.436, -3.127, 13.339], [-3.735, -9.382, 13.339], [-7.619, -8.131, 13.339], [-4.93, -6.88, 13.339], [-9.113, -11.883, 13.339], [-6.424, -10.632, 13.339], [-2.689, -1.251, 11.246], [-3.287, -13.76, 11.246], [-7.171, -12.509, 11.246], [-4.183, -5.004, 11.246], [-1.494, -3.753, 11.246], [-5.378, -2.502, 11.246], [-5.677, -8.756, 11.246], [-2.988, -7.505, 11.246], [-6.872, -6.254, 11.246], [-4.482, -11.258, 11.246], [-8.366, -10.007, 11.246], [-4.631, -0.625, 9.16], [-5.229, -13.134, 9.16], [-9.113, -11.883, 9.16], [-6.125, -4.378, 9.16], [-3.436, -3.127, 9.16], [-0.747, -1.876, 9.16], [-7.619, -8.131, 9.16], [-4.93, -6.88, 9.16], [-2.241, -5.629, 9.16], [-6.424, -10.632, 9.16], [-3.735, -9.382, 9.16], [0.0, 0.0, 7.102], [-7.171, -12.509, 7.102], [-4.482, -11.258, 7.102], [-1.494, -3.753, 7.102], [-5.378, -2.502, 7.102], [-2.689, -1.251, 7.102], [-2.988, -7.505, 7.102], [-6.872, -6.254, 7.102], [-4.183, -5.004, 7.102], [-8.366, -10.007, 7.102], [-5.677, -8.756, 7.102]]}}, {"contact_thickness": "6 planes", "contact_strains": [0.0234, -0.044], "area_A2": 90.45, "weight": 0.5, "values": {"electron_barrier_eV": 0.454, "hole_barrier_eV": 1.063, "work_function_of_slab_underside_eV": 5.19, "vacuum_level_change_on_adding_sheet_eV": -0.575, "rigid_work_of_separation_J_per_m2": 1.069, "spacing_between_outer_planes_A": 2.497}, "largest_force_eV_per_A": 0.018, "structure_from_learned_potential": {"cell_A": [[-6.573, 0.0, 0.0], [-3.287, -13.76, 0.0], [0.0, 0.0, 29.661]], "symbols": ["P", "P", "P", "P", "P", "P", "P", "P", "P", "P", "P", "P", "P", "P", "P", "P", "P", "P", "P", "P", "P", "P", "P", "P", "Au", "Au", "Au", "Au", "Au", "Au", "Au", "Au", "Au", "Au", "Au", "Au", "Au", "Au", "Au", "Au", "Au", "Au", "Au", "Au", "Au", "Au", "Au", "Au", "Au", "Au", "Au", "Au", "Au", "Au", "Au", "Au", "Au", "Au", "Au", "Au", "Au", "Au", "Au", "Au", "Au", "Au", "Au", "Au", "Au", "Au", "Au", "Au", "Au", "Au", "Au", "Au", "Au", "Au", "Au", "Au", "Au", "Au", "Au", "Au", "Au", "Au", "Au", "Au", "Au", "Au"], "positions_A": [[-12.34, -13.456, 22.007], [-10.715, -11.995, 21.97], [-10.692, -11.075, 19.899], [-12.327, -9.615, 19.896], [-12.3, -8.725, 21.963], [-10.619, -7.332, 21.98], [-10.619, -6.157, 19.985], [-12.275, -4.733, 20.468], [-9.061, -13.413, 22.031], [-7.386, -12.004, 22.01], [-7.362, -11.181, 19.916], [-8.988, -9.672, 19.867], [-8.997, -8.77, 21.979], [-7.383, -7.302, 21.986], [-7.34, -6.116, 20.037], [-9.01, -4.667, 20.271], [-9.063, -4.233, 22.504], [-7.409, -2.763, 22.613], [-7.413, -2.28, 20.424], [-9.087, -0.895, 20.032], [-5.747, -4.255, 22.661], [-4.13, -2.743, 22.538], [-4.197, -2.288, 20.298], [-5.838, -0.789, 20.065], [-5.318, -2.61, 17.575], [-2.622, -1.127, 17.598], [0.21, -0.1, 17.757], [-6.986, -6.29, 17.645], [-4.203, -5.048, 17.547], [-1.514, -3.701, 17.589], [-8.402, -9.897, 17.45], [-5.666, -8.776, 17.629], [-3.092, -7.51, 17.784], [-7.17, -12.4, 17.762], [-4.425, -11.456, 17.543], [-0.747, -1.876, 15.496], [-4.631, -0.625, 15.496], [-5.229, -13.134, 15.496], [-2.241, -5.629, 15.496], [-6.125, -4.378, 15.496], [-3.436, -3.127, 15.496], [-3.735, -9.382, 15.496], [-7.619, -8.131, 15.496], [-4.93, -6.88, 15.496], [-9.113, -11.883, 15.496], [-6.424, -10.632, 15.496], [-2.689, -1.251, 13.367], [-3.287, -13.76, 13.367], [-7.171, -12.509, 13.367], [-4.183, -5.004, 13.367], [-1.494, -3.753, 13.367], [-5.378, -2.502, 13.367], [-5.677, -8.756, 13.367], [-2.988, -7.505, 13.367], [-6.872, -6.254, 13.367], [-4.482, -11.258, 13.367], [-8.366, -10.007, 13.367], [-4.631, -0.625, 11.24], [-5.229, -13.134, 11.24], [-9.113, -11.883, 11.24], [-6.125, -4.378, 11.24], [-3.436, -3.127, 11.24], [-0.747, -1.876, 11.24], [-7.619, -8.131, 11.24], [-4.93, -6.88, 11.24], [-2.241, -5.629, 11.24], [-6.424, -10.632, 11.24], [-3.735, -9.382, 11.24], [0.0, 0.0, 9.108], [-7.171, -12.509, 9.108], [-4.482, -11.258, 9.108], [-1.494, -3.753, 9.108], [-5.378, -2.502, 9.108], [-2.689, -1.251, 9.108], [-2.988, -7.505, 9.108], [-6.872, -6.254, 9.108], [-4.183, -5.004, 9.108], [-8.366, -10.007, 9.108], [-5.677, -8.756, 9.108], [-5.229, -13.134, 7.0], [-9.113, -11.883, 7.0], [-6.424, -10.632, 7.0], [-3.436, -3.127, 7.0], [-0.747, -1.876, 7.0], [-4.631, -0.625, 7.0], [-4.93, -6.88, 7.0], [-2.241, -5.629, 7.0], [-6.125, -4.378, 7.0], [-3.735, -9.382, 7.0], [-7.619, -8.131, 7.0]]}, "structure_after_dft": {"cell_A": [[-6.573, 0.0, 0.0], [-3.287, -13.76, 0.0], [0.0, 0.0, 29.661]], "symbols": ["P", "P", "P", "P", "P", "P", "P", "P", "P", "P", "P", "P", "P", "P", "P", "P", "P", "P", "P", "P", "P", "P", "P", "P", "Au", "Au", "Au", "Au", "Au", "Au", "Au", "Au", "Au", "Au", "Au", "Au", "Au", "Au", "Au", "Au", "Au", "Au", "Au", "Au", "Au", "Au", "Au", "Au", "Au", "Au", "Au", "Au", "Au", "Au", "Au", "Au", "Au", "Au", "Au", "Au", "Au", "Au", "Au", "Au", "Au", "Au", "Au", "Au", "Au", "Au", "Au", "Au", "Au", "Au", "Au", "Au", "Au", "Au", "Au", "Au", "Au", "Au", "Au", "Au", "Au", "Au", "Au", "Au", "Au", "Au"], "positions_A": [[-12.111, -13.622, 22.184], [-10.504, -12.136, 22.139], [-10.507, -11.371, 19.931], [-12.127, -9.862, 19.884], [-12.088, -8.969, 21.977], [-10.401, -7.557, 21.999], [-10.355, -6.505, 19.963], [-11.995, -5.015, 20.176], [-8.852, -13.581, 22.179], [-7.17, -12.158, 22.117], [-7.156, -11.454, 19.941], [-8.793, -9.962, 19.87], [-8.762, -9.005, 21.975], [-7.152, -7.516, 21.989], [-7.104, -6.427, 19.942], [-8.765, -4.961, 20.163], [-8.812, -4.418, 22.381], [-7.145, -2.964, 22.434], [-7.178, -2.315, 20.261], [-8.846, -0.856, 20.059], [-5.496, -4.446, 22.414], [-3.883, -2.939, 22.45], [-3.946, -2.28, 20.246], [-5.592, -0.783, 20.1], [-5.336, -2.513, 17.487], [-2.607, -1.185, 17.534], [0.16, -0.047, 17.628], [-6.946, -6.345, 17.496], [-4.243, -4.964, 17.478], [-1.506, -3.765, 17.542], [-8.423, -9.859, 17.459], [-5.669, -8.869, 17.636], [-3.175, -7.459, 17.69], [-7.168, -12.406, 17.613], [-4.418, -11.398, 17.465], [-0.747, -1.876, 15.446], [-4.631, -0.625, 15.446], [-5.229, -13.134, 15.446], [-2.241, -5.629, 15.446], [-6.125, -4.378, 15.446], [-3.436, -3.127, 15.446], [-3.735, -9.382, 15.446], [-7.619, -8.131, 15.446], [-4.93, -6.88, 15.446], [-9.113, -11.883, 15.446], [-6.424, -10.632, 15.446], [-2.689, -1.251, 13.356], [-3.287, -13.76, 13.356], [-7.171, -12.509, 13.356], [-4.183, -5.004, 13.356], [-1.494, -3.753, 13.356], [-5.378, -2.502, 13.356], [-5.677, -8.756, 13.356], [-2.988, -7.505, 13.356], [-6.872, -6.254, 13.356], [-4.482, -11.258, 13.356], [-8.366, -10.007, 13.356], [-4.631, -0.625, 11.268], [-5.229, -13.134, 11.268], [-9.113, -11.883, 11.268], [-6.125, -4.378, 11.268], [-3.436, -3.127, 11.268], [-0.747, -1.876, 11.268], [-7.619, -8.131, 11.268], [-4.93, -6.88, 11.268], [-2.241, -5.629, 11.268], [-6.424, -10.632, 11.268], [-3.735, -9.382, 11.268], [0.0, 0.0, 9.183], [-7.171, -12.509, 9.183], [-4.482, -11.258, 9.183], [-1.494, -3.753, 9.183], [-5.378, -2.502, 9.183], [-2.689, -1.251, 9.183], [-2.988, -7.505, 9.183], [-6.872, -6.254, 9.183], [-4.183, -5.004, 9.183], [-8.366, -10.007, 9.183], [-5.677, -8.756, 9.183], [-5.229, -13.134, 7.119], [-9.113, -11.883, 7.119], [-6.424, -10.632, 7.119], [-3.436, -3.127, 7.119], [-0.747, -1.876, 7.119], [-4.631, -0.625, 7.119], [-4.93, -6.88, 7.119], [-2.241, -5.629, 7.119], [-6.125, -4.378, 7.119], [-3.735, -9.382, 7.119], [-7.619, -8.131, 7.119]]}}], "notes_on_the_results": {"notes": ["the sheet is chemically bound, by over 1 J/m², so mixed states may lie in its gap, and the barriers only say where the free sheet's edges would lie"]}, "run_times": ["starting structure from the learned potential PET-MAD, 2 runs (79 to 90 atoms): 76 to 79 s each on 16 vCPUs (AMD EPYC).", "r²SCAN+rVV10 relaxation in our DFT code, 2 runs (79 to 90 atoms): 707 to 1,806 s each on 16 vCPUs (AMD EPYC).", "r²SCAN+rVV10 single point in our DFT code, 2 runs (79 to 90 atoms): 100 to 180 s each on 60 vCPUs (AMD EPYC, Intel Xeon).", "r²SCAN+rVV10 single points on the whole and its two parts in our DFT code (79 atoms): 511 s on 16 vCPUs (Intel Xeon).", "r²SCAN+rVV10 single points on the whole and its two parts in our DFT code (90 atoms): 370 s on 16 vCPUs (AMD EPYC)."]}